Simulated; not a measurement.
{"formula": "Ca2AgGa3Al4", "space_group": "P-4m2", "property": "orbital make-up of the electronic states", "method": {"name": "r²SCAN, with Löwdin's projections of the states", "program": "our DFT code", "known_error": "In our tests on 61 crystals, our DFT code and VASP agreed within 0.05 eV on a centre and 1 point on a share nine times in ten, but another choice of orbitals often changes a share by 10 to 60% of itself, and typically moves a centre by 0.1 eV, or by 0.3 for an early metal's d and 0.7 for a metal's p."}, "notes": ["Our DFT code projects the states on free atoms' orbitals, made orthogonal by Löwdin's method, and our own script averages over energy, so counts and shares are approximate.", "A shell's centre is the mean energy of the middle 80% of its filled states, over all its element's atoms, and its marks are the means around their 10% and 90% points. Its count includes its share of the bonds, so a formally empty shell has one too.", "Energies are from the Fermi level, and states are counted down to −12 eV, or −17 for Ga 4s, Ga 4p and Al 3p. A shell may have gaps between its marks, so its centre is a mean and needn't be a level. Weight in a distant band can pull a mark far out, and the centre too.", "Densities of states are of both spins, and are converged to about 5%, except beside narrow peaks and in dips. Those at the Fermi level are averaged over about 0.1 eV, so beside a steep edge they take in its tail.", "The rest of the states lies in shells that aren't named, such as most elements' outer s, or in no orbital, as between the atoms. Most metals' empty p shells aren't projected on, so their neighbours' counts and shares take in part of that weight.", "The empty d shell of Ca is projected on for the shares, and not for the counts.", "The d shell of Ca is wide enough to take in part of the neighbours' states, so its weight at the Fermi level can be too high."], "structure": {"cell": {"a": 4.242, "c": 11.092}, "sites": [["Ca", "2g", 0, 0.5, 0.2474], ["Ag", "1a", 0, 0, 0], ["Ga", "1b", 0.5, 0.5, 0], ["Ga", "2g", 0, 0.5, 0.6394], ["Al", "1c", 0.5, 0.5, 0.5], ["Al", "1d", 0, 0, 0.5], ["Al", "2g", 0, 0.5, 0.865]], "relaxed_in": "r²SCAN", "starting_structure": "a calculated one from the Alexandria database"}, "values": {"filled_shells": {"Ag 4d": {"electrons_per_atom": 9.7, "centre_eV": -5.69, "lower_mark_eV": -6.5, "upper_mark_eV": -4.5}, "Ga 4s": {"electrons_per_atom": 1.1, "centre_eV": -7.04, "lower_mark_eV": -9.5, "upper_mark_eV": -2.7}, "Ga 4p": {"electrons_per_atom": 2.7, "centre_eV": -3.15, "lower_mark_eV": -6.7, "upper_mark_eV": -0.8}, "Al 3p": {"electrons_per_atom": 2.3, "centre_eV": -3.46, "lower_mark_eV": -8.2, "upper_mark_eV": -0.8}}, "states_at_the_fermi_level_per_eV_per_atom": 0.21, "mean_states_per_eV_per_atom_in_ranges_from_the_fermi_level": {"−1.5 to 0 eV": 0.35, "−0.3 to 0 eV": 0.26, "0 to 0.3 eV": 0.21, "0 to 1.5 eV": 0.31}, "shares_at_the_fermi_level_percent": {"Al 3p": 33, "Ga 4p": 26, "Ca 3d": 22, "Ag 4d": 3, "Ga 4s": 2, "the rest": 14}, "states_at_the_fermi_level_per_eV_per_atom_of_its_element": {"Ca 3d": 0.23, "Ag 4d": 0.052, "Ga 4s": 0.014, "Ga 4p": 0.18, "Al 3p": 0.17}}, "ground_state": {"method": "r²SCAN", "program": "our DFT code", "energy_above_hull_meV_per_atom": 24, "magnetic_order": "none"}, "notes_on_the_results": {"notes": ["Within 1.5 eV of the Fermi level the density of states, per eV and atom and averaged over about 0.1 eV, is highest (0.48) at +1.40 eV. Within 1.5 eV of the Fermi level it is lowest (0.20) at +0.10 eV."]}, "run_times": {"this_property": ["Our DFT code, r²SCAN single point with density of states, 2 runs (10 atoms, 324 k-points, 1,536-point k-mesh for the density of states): 23 to 24 s each on 16 vCPUs (AMD EPYC).", "Of these, the runs added for the analysis of the shells (methods run: r²SCAN) used 6.4 vCPU-minutes.", "Of these, the runs added for the analysis of the Fermi level (methods run: r²SCAN) used 6.1 vCPU-minutes.", "A calculation may also rest on runs that weren't added for it."]}}